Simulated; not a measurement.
{"formula": "CaBe2N2", "space_group": "I4/mcm", "property": "electronic permittivity and Born charges", "method": {"name": "HSE06 perturbation theory, with the ions held, on the structure from r²SCAN", "program": "dft", "known_error": "In our tests of HSE06 on 19 crystals without moments, the electronic permittivity was typically 2% from the measured one, and at worst 35% too low."}, "notes": ["The indices and the reflectance, at normal incidence, hold well below the gap and above the vibrations, and the polarisability is by Clausius and Mossotti's relation. A single permittivity is a mean over directions, and the single index and the reflectance follow from the mean electronic permittivity. The principal indices are listed lowest first, and the birefringence is their spread.", "Tensors have x along a and y in the plane of a and b, and a Born tensor is that of the atom at its site's listed position, with a row for each direction of the field.", "The structure's stability wasn't tested in HSE06.", "The remaining notes are on the crystal's structure and ground state.", "The gap in r²SCAN is typically 20 to 30% too narrow, by our tests."], "values": {"electronic_permittivity": 4.58, "refractive_index": 2.14, "principal_refractive_indices": [2.132, 2.132, 2.154], "birefringence": 0.022, "reflectance_below_the_gap": 0.132, "electronic_polarisability_Å3_per_formula_unit": 6.8, "electronic_permittivity_tensor": [[4.55, 0, 0], [0, 4.55, 0], [0, 0, 4.64]], "born_charges_e": [{"site": "Ca", "mean": 2.29, "tensor": [[2.1, 0, 0], [0, 2.1, 0], [0, 0, 2.67]]}, {"site": "Be", "mean": 1.54, "tensor": [[1.98, 0.12, 0], [0.12, 1.98, 0], [0, 0, 0.67]]}, {"site": "N", "mean": -2.69, "tensor": [[-3.03, -0.37, 0], [-0.37, -3.03, 0], [0, 0, -2.01]]}]}, "structure": {"cell": {"a": 5.534, "c": 6.843}, "sites": [["Ca", "4a", 0, 0, 0.25], ["Be", "8h", 0.1259, 0.6259, 0], ["N", "8h", 0.3305, 0.8305, 0]], "relaxed_in": "r²SCAN", "starting_structure": "a measured one from the Crystallography Open Database"}, "ground_state": {"method": "r²SCAN", "program": "dft", "energy_above_hull_meV_per_atom": 0, "magnetic_order": "none"}, "run_times": {"this_property": ["HSE06 single point (10 atoms, 3×3×3 k-mesh): 6 s on 16 vCPUs (AMD EPYC).", "HSE06 DFPT permittivity and Born charges with their ground state (10 atoms, 3×3×3 k-mesh, further k-points of its own for the field's response): 20 s on 16 vCPUs (AMD EPYC).", "Together these used 6.9 vCPU-minutes."]}}